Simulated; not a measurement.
{"formula": "Cs2LiCo(CN)6", "space_group": "Fm-3m", "property": "spin–orbit splittings at the band edges", "method": {"name": "r²SCAN with spin–orbit coupling", "program": "dft", "known_error": "In our tests on 11 semiconductors with no atom heavier than tellurium, r²SCAN's split-off energies were typically 5% under the measured ones (in Carrier and Wei, arXiv:cond-mat/0403409), while its gaps are usually too narrow, and its spin splittings have had only one test against measurement (Sakano et al., arXiv:1205.3005)."}, "notes": ["The bands, and so the gap, were made self-consistent with spin–orbit coupling, with no atom moved.", "The crystal has an inversion, which with time reversal keeps every level twofold, so no band's spins are split.", "Coordinates of k are in the reciprocal axes of the conventional cell.", "The remaining notes are on the crystal's structure and ground state.", "The gap in r²SCAN is typically 20 to 30% too narrow, by our tests.", "r²SCAN puts the magnetic metals Cr, Fe and Co too low in energy beside many of their compounds, so this crystal's energy above the hull may be too high."], "structure": {"cell": {"a": 10.463}, "sites": [["Cs", "8c", 0.25, 0.25, 0.25], ["Li", "4a", 0, 0, 0], ["Co", "4b", 0.5, 0.5, 0.5], ["C", "24e", 0.3213, 0, 0], ["N", "24e", 0.2103, 0, 0]], "relaxed_in": "r²SCAN", "starting_structure": "a calculated one from the Materials Project"}, "values": {"r²SCAN_gap_without_the_coupling_eV": 4.8, "r²SCAN_gap_with_the_coupling_eV": 4.77, "valence_top_at": "X", "conduction_bottom_at": "near k = (0.58, 0, 0)", "valence_spin_splitting_meV": 0, "valence_spin_splitting_coefficient_α_eV_Å": 0, "conduction_spin_splitting_meV": 0, "conduction_spin_splitting_coefficient_α_eV_Å": 0}, "ground_state": {"method": "r²SCAN", "program": "dft", "energy_above_hull_meV_per_atom": 49, "magnetic_order": "none"}, "notes_on_the_results": {"notes": ["Without the coupling, neither edge is a threefold level that lies clear of the other bands, so no split-off energy is given."]}, "run_times": {"this_property": ["r²SCAN+SOC single point with band energies (16 atoms, 3×3×3 k-mesh, with a search for the band edges over many further k-points): 8 s on 16 vCPUs (AMD EPYC)."]}}